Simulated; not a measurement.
{"formula": "Fr3AmSb2O6", "space_group": "P-3m1", "property": "effective masses", "method": {"name": "r²SCAN without spin–orbit coupling or phonons, as the bare bands' conductivity masses, averaged over each edge's carriers at 300 K", "program": "The DFT code and BoltzTraP2 26.3.1"}, "notes": ["A carrier's mass is the harmonic mean over directions.", "The distance to the next band is the least at one k-point, among the states within 0.1 eV of the edge.", "A density-of-states mass is that of one band with both spins which would hold as many carriers.", "The moments are held in their order, which a real crystal may have lost at 300 K. Another order, even of nearly the same energy, can halve or double a heavy mass.", "Values are capped at 50 mₑ. A heavier mass is only rough, and the interpolation's noise can make it far too light.", "In reality an actinide's 5f bands are much changed by spin–orbit coupling and by correlation, which are left out, so the figures for any edge that is made of them are only a rough guide.", "The remaining notes are on the crystal's structure and ground state.", "Nearly all the compounds of Am and Fr from which the hull is built are copies of like elements' compounds, so a missing competing phase is likelier than usual.", "A partly filled 5f shell has several states in r²SCAN, and a calculation can end in one that is up to 0.1 eV per atom above the lowest, with another gap and another ranking of the magnetic orders. In our tests against measurement, r²SCAN bound trivalent americium too weakly, by about 0.8 eV for each Am atom, and tetravalent by 0.4. So it can make americium divalent where it really isn't.", "The ground state's moments on americium are the spins alone, without the orbital moments that spin–orbit coupling brings. In trivalent americium, the usual kind, the orbital moment cancels the spin, so americium may really have no moment.", "r²SCAN puts the filled 5f levels of americium too high and the empty ones too low, so the real gap may be much wider than r²SCAN's, as it was by 1.5 to 2 eV in our tests of three dioxides.", "The ground state's two gaps alone don't show whether spin–orbit coupling has inverted the bands.", "With spin–orbit coupling a gap in r²SCAN is usually too narrow, unless the bands are inverted, so it needn't be nearer the real one than the gap without.", "r²SCAN can choose the wrong magnetic order, or give one to a crystal that really has none."], "caution": "Some of these results are doubtful; see the notes after them.", "values": {"electron_mass_mₑ": 3.2, "electron_masses_by_direction_mₑ": {"in the ab plane": 2.5, "along c": 6.5}, "electron_density_of_states_mass_mₑ": 2.4, "effective_density_of_conduction_states_at_300_K_per_cm3": 9.3e+19, "conduction_bottom_at": "H", "distance_to_the_next_conduction_band_of_its_spin_eV": 1.18, "distance_to_the_conduction_bottom_of_the_other_spin_eV": 1.25, "hole_mass_mₑ": 13, "hole_masses_by_direction_mₑ": {"in the ab plane": 9.3, "along c": "over 50"}, "hole_density_of_states_mass_mₑ": 10, "effective_density_of_valence_states_at_300_K_per_cm3": 8.5e+20, "valence_top_at": "Γ", "distance_to_the_next_valence_band_of_its_spin_eV": 0.0, "distance_to_the_valence_top_of_the_other_spin_eV": 1.49}, "structure": {"cell": {"a": 6.421, "c": 8.069}, "sites": [["Fr", "1a", 0, 0, 0], ["Fr", "2d", "1/3", "2/3", 0.319], ["Am", "1b", 0, 0, 0.5], ["Sb", "2d", "1/3", "2/3", 0.7744], ["O", "6i", 0.1772, 0.8228, 0.6653]], "relaxed_in": "r²SCAN", "starting_structure": "a guess, made by putting other elements into another crystal's structure, with its cell estimated from like compounds, by learned potentials and a fit to DFT's volumes"}, "ground_state": {"method": "r²SCAN", "program": "dft", "energy_above_hull_meV_per_atom": 0, "magnetic_order": "ferromagnetic", "kind_of_order_is_decided_in_this_method": false}, "notes_on_the_results": {"notes": ["Spin–orbit coupling, which is left out, takes much of r²SCAN's gap, so the real masses may be far from these, and even several times lighter.", "Holes, whose edge lies at Γ: 9.26 mₑ in the ab plane and 51 along c, with a harmonic mean of 12.7. Their density-of-states mass, that of one band with both spins which would hold as many carriers as all their valleys do, is 10.4 mₑ. Two bands of one spin meet at the edge, to within 5 meV. The other spin's edge lies about 1.49 eV lower.", "HSE06 puts the valence top at L, so the holes' masses may differ from these.", "The gap of these bands, 0.61 eV, is well under HSE06's, 2.90, so their edges may be other states than the real ones, or have other shapes.", "The remaining notes are on the crystal's structure and ground state.", "The magnetic order is undecided, since the lowest states are too close to rank with confidence."], "on_the_method": {"known_error": "We have no test on magnets or on bands as narrow as its electrons' and holes', whose masses depend strongly on the functional, and whose real carriers often hop as small polarons."}}, "run_times": {"this_property": ["r²SCAN single point with band energies, 4 runs (12 atoms, 144 k-points, spin-polarised): from 40 s (bands at 31 k-points) to 84 s (bands at 320 k-points) on 16 vCPUs (Intel Xeon), summing to 4.7 min.", "r²SCAN single point with band energies (12 atoms, 144 k-points, bands at 1 k-point, spin-polarised): 49 s on 4 vCPUs (AMD EPYC).", "BoltzTraP2, band interpolation and Boltzmann transport (12 atoms, 4 bands, 138 irreducible k-points): 3 s on 4 vCPUs (Intel Xeon).", "Together these used 79 vCPU-minutes."]}}